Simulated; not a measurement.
{"material": "amorphous Ni₄₄Pt₃₁P₂₅", "nominal_atomic_percent": {"Ni": 44.0, "P": 25.0, "Pt": 31.0}, "how_its_cells_were_made": "The learned potential PET-MAD-S 1.6 cooled 6 melts of about 100 atoms (starting temperature 1600 to 1800 K) at 17 to 19 K/ps, with its pressure corrected to DFT's, to 45% of their starting temperature, and then to 300 K in a few ps. VASP, in r²SCAN at one k-point, without spin, then relaxed each glass's atoms and volume at 0 K. So fast a quench leaves more disorder than a real glass has, and the composition may really crystallise or unmix.", "cell": "Number 2 of 6. One cell's values scatter about the glass's.", "atoms_in_the_cell": {"Ni": 45, "P": 26, "Pt": 32}, "structure": {"method": "A learned potential's quench, relaxed in r²SCAN by VASP.", "cubic_cell_side_angstrom": 10.991, "positions_angstrom": {"Ni": [[0.82, 8.87, 3.7], [8.5, 7.85, 1.04], [1.66, 4.87, 4.85], [7.85, 10.05, 4.09], [8.97, 5.87, 8.46], [1.29, 3.02, 3.1], [10.39, 3.83, 9.43], [8.0, 4.95, 4.12], [7.11, 0.75, 0.63], [9.73, 9.53, 2.65], [9.95, 5.98, 5.2], [5.82, 6.4, 4.46], [8.93, 10.98, 7.18], [4.86, 8.85, 4.71], [0.59, 8.83, 6.23], [2.32, 0.78, 8.39], [8.55, 4.26, 6.46], [7.18, 2.21, 9.6], [2.52, 8.0, 7.56], [4.78, 0.97, 1.68], [8.15, 9.34, 8.75], [0.84, 1.43, 1.05], [6.59, 9.72, 6.31], [6.61, 0.28, 8.17], [8.31, 3.52, 2.15], [2.52, 10.85, 2.09], [6.47, 4.84, 7.97], [7.5, 6.46, 6.31], [0.2, 0.53, 3.31], [4.56, 7.87, 9.48], [8.64, 0.99, 2.62], [9.3, 0.93, 4.99], [10.01, 6.07, 10.81], [6.28, 8.58, 2.61], [3.83, 5.69, 8.42], [7.54, 2.58, 4.63], [1.69, 5.75, 2.46], [6.94, 7.16, 8.96], [10.35, 4.82, 2.92], [8.53, 7.29, 3.56], [3.06, 1.62, 10.72], [4.22, 9.32, 0.94], [3.16, 6.59, 10.99], [1.35, 6.36, 9.26], [10.61, 7.16, 2.1]], "P": [[10.27, 7.0, 7.12], [6.51, 4.54, 5.7], [1.04, 6.31, 0.45], [10.25, 2.51, 2.46], [0.44, 10.17, 1.49], [10.29, 10.02, 4.78], [8.88, 7.66, 9.89], [5.97, 9.1, 8.33], [8.51, 0.5, 9.33], [6.7, 1.96, 2.61], [8.85, 5.76, 1.73], [1.53, 2.59, 5.3], [0.54, 6.74, 4.04], [4.4, 10.04, 2.98], [7.76, 9.98, 1.81], [2.41, 10.1, 6.99], [5.26, 7.33, 0.69], [2.42, 8.26, 9.66], [0.85, 2.09, 9.91], [6.95, 8.14, 4.83], [8.39, 3.66, 8.5], [2.3, 5.9, 6.92], [7.34, 0.8, 5.99], [5.27, 1.36, 10.44], [2.82, 2.04, 1.88], [3.49, 4.97, 3.34]], "Pt": [[5.46, 5.51, 10.36], [4.4, 0.21, 6.66], [9.46, 10.13, 0.07], [3.33, 4.11, 1.01], [6.03, 2.5, 6.9], [6.62, 5.92, 2.02], [0.27, 4.89, 7.24], [3.41, 1.86, 4.13], [2.67, 10.27, 4.66], [5.14, 7.43, 6.92], [0.56, 4.06, 0.68], [6.55, 9.1, 10.9], [8.03, 4.5, 10.64], [3.15, 2.65, 6.87], [9.44, 2.06, 0.19], [8.99, 8.55, 6.03], [5.43, 3.82, 3.63], [2.63, 7.42, 5.06], [0.68, 0.56, 6.18], [4.15, 4.97, 5.83], [10.82, 8.47, 8.8], [2.09, 3.83, 9.14], [5.9, 3.25, 0.88], [9.99, 2.37, 7.36], [4.43, 10.49, 9.47], [1.86, 8.33, 1.46], [10.82, 0.28, 8.91], [1.83, 10.26, 10.52], [4.03, 7.1, 2.7], [5.74, 0.57, 4.23], [4.7, 3.21, 9.16], [10.3, 3.25, 4.85]]}}, "density": {"method": "The volume that VASP's r²SCAN gave after the learned potential's quench.", "known_error": "Against 31 measured amorphous metals it was 3% high on average, and its root-mean-square error in a change was 9%.", "g_per_cm3": 12.1}, "resistivity": {"method": "Calculated by the Kubo–Greenwood formula, in r²SCAN without spin, by our plane-wave PAW DFT code, at 500 eV on a shifted 3×3×3 mesh. The formula's delta function is broadened to a half-width of 0.1 eV at 1/e of its height. The conductivity is averaged over the axes. The structure is VASP's relaxed one, with no thermal motion, so the temperature enters only by the Fermi function. Spin–orbit coupling, localisation beyond the cell, and a real sample's impurities, voids and surfaces are left out.", "known_error": "It narrowly missed our bar on 93 measured amorphous metals with under 40% of Mn, Fe and Co. It was about 10% low on average, and the root-mean-square error of the logarithm was 26% (32% among films), against 53% for one constant. By a split made afterwards, the 71 that are based on transition metals give 21% against 28%, with 83% of clearly different pairs in the right order, where our bar is 85%. All ten that measure over 300 µΩ cm came out at 0.4 to 0.7 of that. Only one of the 93 held nitrogen, and none was a boride or phosphide of an early transition metal.", "at_300_k_microohm_cm": 151.0, "at_other_broadenings_microohm_cm": {"0.05 eV": 159.0, "0.2 eV": 155.0, "0.4 eV": 155.0}, "notes_on_the_results": {"cautions": ["Among the checked alloys that were calculated at 100 to 200 µΩ cm, one constant did as well as this method (22%), so a small difference from another such alloy may not be real."]}}, "density_of_states": {"method": "Our sums over the same levels, in r²SCAN without spin, by our plane-wave PAW DFT code, each broadened by exp(−x²/s²) with s = 0.15 eV, and counting both spins.", "known_error": "It wasn't checked against measurements. A measured Sommerfeld coefficient is larger than the bare one, by the electrons' coupling to vibrations and spins.", "at_the_fermi_level_per_ev_and_atom": 0.51}, "run_times": ["r²SCAN ground state and Kubo–Greenwood sums in our DFT code (103 atoms): 225 s on 16 vCPUs (AMD EPYC)."]}